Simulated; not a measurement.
{"formula": "Ta2Mn5AlB2", "space_group": "P4/mbm", "property": "magnetic moments under pressure", "method": {"name": "r²SCAN, from cells of slightly less and more volume with the shape and atoms relaxed, at 0 K", "program": "dft", "known_error": "In our tests of r²SCAN on three strongly magnetic metals, the net moment's fall with pressure was within 12% of the measured one in two of them, but three times too small in YFe₂, and in 29 crystals whose d ln m/d ln V was 1 or more, another meta-GGA found no magnetic order in half, and typically differed by a factor of two in the rest."}, "notes": ["r²SCAN can give V, Cr or Mn moments that are too large, or that the real metal lacks, and may then make it far too soft. In one test, on ten metals in which a third or more of the atoms were of those elements and had at least 1 μB, three bulk moduli were 24 to 43% below the measured ones, and the rest within 18%.", "The values leave out spin–orbit coupling.", "The remaining notes are on the crystal's structure and ground state.", "r²SCAN can give a metal moments that are too large, or that the real one lacks, and can choose the wrong order."], "caution": "The crystal's structure or ground state is in some doubt; see the notes after the results.", "values": {"log_moment_slope_with_log_volume": 2.11, "hydrostatic_bulk_modulus_GPa": 187}, "structure": {"cell": {"a": 8.594, "c": 3.151}, "sites": [["Ta", "4g", 0.1751, 0.6751, 0], ["Mn", "2c", 0, 0.5, 0.5], ["Mn", "8j", 0.0679, 0.2212, 0.5], ["Al", "2a", 0, 0, 0], ["B", "4g", 0.3799, 0.8799, 0]], "relaxed_in": "r²SCAN", "starting_structure": "a calculated one from the Alexandria database"}, "ground_state": {"method": "r²SCAN", "program": "dft", "energy_above_hull_meV_per_atom": 84, "magnetic_order": "ferromagnetic", "kind_of_order_is_decided_in_this_method": false}, "notes_on_the_results": {"notes": ["With 2% less and more volume (steps of 0.02 in ln V), and the shape and atoms relaxed, in the same magnetic order, the pressure changes by +3.88 and −3.61 GPa, which is a bulk modulus of 187 GPa. Each 1% of volume changes a by 0.23% and c by 0.54%.", "The integral of the spin density's size, which is 1.16 μB per atom, changes by −4.29% when squeezed and by +4.17% when stretched, so d ln m/d ln V is 2.11. The net moment changes by −0.184 and +0.135 μB per formula unit.", "The remaining notes are on the crystal's structure and ground state.", "The magnetic order is undecided, since the lowest states are too close to rank with confidence."]}, "run_times": {"this_property": ["r²SCAN relaxation in a fixed cell, 7 runs (20 atoms, 352 k-points, spin-polarised): from 32 s (3 steps) to 2.1 min (4 steps) on 16 vCPUs, summing to 7.7 min."]}}